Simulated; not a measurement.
{"formula": "NaCaPuF6", "space_group": "P3", "property": "band gap", "method": {"name": "HSE06, without phonons or spin–orbit coupling", "program": "dft", "known_error": "We have no test on such magnets, and in our tests on four magnetic dioxides of actinides HSE06 missed the measured gap by 0.3 eV on average."}, "notes": ["Whether the gap is direct is judged in the zone of the magnetic cell, which is twice as large as the crystal's primitive cell and folds its bands.", "Spin–orbit coupling, which is left out, splits a partly filled f shell, and may change this gap markedly.", "The remaining notes are on the crystal's structure and ground state.", "A partly filled 5f shell has several states in r²SCAN, and a calculation can end in one that is up to 0.1 eV per atom above the lowest, with another gap and another ranking of the magnetic orders.", "r²SCAN puts the filled 5f levels of plutonium too high and the empty ones too low, so the real gap may be much wider than r²SCAN's, as it was by 1.5 to 2 eV in our tests of three dioxides.", "r²SCAN can choose the wrong magnetic order, or give one to a crystal that really has none."], "caution": "The crystal's structure or ground state is in some doubt; see the notes after the results.", "structure": {"cell": {"a": 6.034, "c": 3.7}, "sites": [["Na", "1a", 0, 0, 0], ["Ca", "1b", "1/3", "2/3", 0.2403], ["Pu", "1c", "2/3", "1/3", 0.7249], ["F", "3d", 0.0836, 0.6979, 0.7362], ["F", "3d", 0.3899, 0.0828, 0.2273]], "relaxed_in": "r²SCAN", "starting_structure": "a calculated one, made by putting other elements into a structure from the Materials Project or the Crystallography Open Database and relaxing it with the learned potential PET-OMat"}, "values": {"band_gap_eV": 3.61, "gap_type": "indirect, but nearly direct", "least_direct_gap_eV": 3.64, "band_gap_with_spin_orbit_eV": null}, "ground_state": {"method": "r²SCAN", "program": "dft", "energy_above_hull_meV_per_atom": 5, "band_gap_eV": 0.95, "band_gap_with_spin_orbit_eV": 0.81, "magnetic_order": "antiferromagnetic", "kind_of_order_is_decided_in_this_method": false}, "notes_on_the_results": {"notes": ["HSE06 with spin–orbit coupling isn't set up here for magnets. The change that the coupling makes in r²SCAN would leave a gap of 3.47 eV, but what it does to this partly filled shell there needn't hold in HSE06.", "The remaining notes are on the crystal's structure and ground state.", "The ground state's moments on plutonium are the spins alone, without the orbital moments that spin–orbit coupling brings. The real moments on plutonium, and their order, may be quite different, or they may vanish.", "The magnetic order is undecided, since the lowest states are too close to rank with confidence.", "In its magnetic order, a distortion strains the crystal by up to 0.3% and shifts atoms by up to 0.02 Å, which is averaged out in the structure that is given."]}, "run_times": {"this_property": ["HSE06 single point with band energies, 2 runs (18 atoms, 36 k-points, bands at 6 k-points, spin-polarised): 6.1 to 7.6 min each on 16 vCPUs (AMD EPYC).", "PBEsol+U single point, 2 runs (18 atoms, 12 k-points, spin-polarised): 24 to 58 s each on 4 vCPUs.", "PBEsol+U search for the lowest filling of the orbitals (18 atoms, 12 k-points, spin-polarised, light settings): 4.6 min on 4 vCPUs (Intel Xeon).", "Together these used 4.1 vCPU-hours."]}}